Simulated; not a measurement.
{"formula": "CoPt5Bi", "space_group": "P4/mmm", "property": "orbital make-up of the electronic states", "method": {"name": "r²SCAN, with Löwdin's projections of the states", "program": "our DFT code", "known_error": "In our tests on 61 crystals, our DFT code and VASP agreed within 0.05 eV on a centre and 1 point on a share nine times in ten, but another choice of orbitals often changes a share by 10 to 60% of itself, and typically moves a centre by 0.1 eV, or by 0.3 for an early metal's d and 0.7 for a metal's p."}, "notes": ["Our DFT code projects the states on free atoms' orbitals, made orthogonal by Löwdin's method, and our own script averages over energy, so counts and shares are approximate.", "A shell's centre is the mean energy of the middle 80% of its filled states, over all its element's atoms, and its marks are the means around their 10% and 90% points. Its count includes its share of the bonds, so a formally empty shell has one too.", "Energies are from the Fermi level, and states are counted down to −12 eV, or −17 for Bi 6s and Bi 6p. A shell may have gaps between its marks, so its centre is a mean and needn't be a level. Weight in a distant band can pull a mark far out, and the centre too.", "Densities of states are of both spins, and are converged to about 5%, except beside narrow peaks and in dips. Those at the Fermi level are averaged over about 0.1 eV, so beside a steep edge they take in its tail.", "The rest of the states lies in shells that aren't named, such as most elements' outer s, or in no orbital, as between the atoms. Most metals' empty p shells aren't projected on, so their neighbours' counts and shares take in part of that weight.", "These states are calculated without spin–orbit coupling, which would split Bi 6p and Pt 5d.", "The remaining notes are on the crystal's structure and ground state.", "r²SCAN puts the magnetic metals Cr, Fe and Co too low in energy beside many of their compounds, so one that has been made can seem unstable, most of all where that element is among its competing phases.", "r²SCAN can give a metal moments that are too large, or that the real one lacks, and can choose the wrong order."], "structure": {"cell": {"a": 3.896, "c": 7.97}, "sites": [["Co", "1a", 0, 0, 0], ["Pt", "1c", 0.5, 0.5, 0], ["Pt", "4i", 0, 0.5, 0.2398], ["Bi", "1d", 0.5, 0.5, 0.5]], "relaxed_in": "r²SCAN", "starting_structure": "a calculated one from the Alexandria database"}, "values": {"filled_shells": {"Co 3d": {"electrons_per_atom": 7.5, "centre_eV": -2.96, "lower_mark_eV": -5.3, "upper_mark_eV": -0.7}, "Pt 5d": {"electrons_per_atom": 9.0, "centre_eV": -3.36, "lower_mark_eV": -5.8, "upper_mark_eV": -1.1}, "Bi 6s": {"electrons_per_atom": 1.8, "centre_eV": -11.47, "lower_mark_eV": -12.6, "upper_mark_eV": -4.2}, "Bi 6p": {"electrons_per_atom": 3.1, "centre_eV": -4.07, "lower_mark_eV": -6.9, "upper_mark_eV": -1.0}}, "states_at_the_fermi_level_per_eV_per_atom": 0.6, "mean_states_per_eV_per_atom_in_ranges_from_the_fermi_level": {"−1.5 to 0 eV": 1.01, "−0.3 to 0 eV": 0.66, "0 to 0.3 eV": 0.55, "0 to 1.5 eV": 0.61}, "shares_at_the_fermi_level_percent": {"Pt 5d": 64, "Co 3d": 17, "Bi 6p": 6, "Bi 6s": 2, "the rest": 10}, "states_at_the_fermi_level_per_eV_per_atom_of_its_element": {"Co 3d": 0.71, "Pt 5d": 0.54, "Bi 6s": 0.087, "Bi 6p": 0.27}}, "ground_state": {"method": "r²SCAN", "program": "our DFT code", "energy_above_hull_meV_per_atom": 67, "magnetic_order": "antiferromagnetic"}, "notes_on_the_results": {"notes": ["Within 1.5 eV of the Fermi level the density of states, per eV and atom and averaged over about 0.1 eV, is highest (1.63) at the lower end of that range. Within 1.5 eV of the Fermi level it is lowest (0.39) at +1.45 eV."]}, "run_times": {"this_property": ["Our DFT code, r²SCAN single point with density of states (14 atoms, 243 k-points, 1,445-point k-mesh for the density of states, spin-polarised): 41 s on 16 vCPUs (Intel Xeon)."]}}